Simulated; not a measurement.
{"formula": "LiYSe2", "space_group": "R-3m", "property": "electronic permittivity and Born charges", "method": {"name": "HSE06 perturbation theory, with the ions held, on the structure from r²SCAN", "program": "dft", "known_error": "In our tests of HSE06 on 19 crystals without moments, the electronic permittivity was typically 2% from the measured one, and at worst 35% too low."}, "notes": ["The indices and the reflectance, at normal incidence, hold well below the gap and above the vibrations, and the polarisability is by Clausius and Mossotti's relation. A single permittivity is a mean over directions, and the single index and the reflectance follow from the mean electronic permittivity. The principal indices are listed lowest first, and the birefringence is their spread.", "Tensors have x along a and y in the plane of a and b, and a Born tensor is that of the atom at its site's listed position, with a row for each direction of the field.", "The structure's stability wasn't tested in HSE06.", "The remaining notes are on the crystal's structure and ground state.", "The gap in r²SCAN is typically 20 to 30% too narrow, by our tests."], "caution": "The crystal's structure or ground state is in some doubt; see the notes after the results.", "values": {"electronic_permittivity": 5.88, "refractive_index": 2.42, "principal_refractive_indices": [2.299, 2.485, 2.485], "birefringence": 0.186, "reflectance_below_the_gap": 0.173, "electronic_polarisability_Å3_per_formula_unit": 13.7, "electronic_permittivity_tensor": [[6.17, 0, 0], [0, 6.17, 0], [0, 0, 5.29]], "born_charges_e": [{"site": "Li", "mean": 1.44, "tensor": [[1.29, 0, 0], [0, 1.29, 0], [0, 0, 1.74]]}, {"site": "Y", "mean": 3.47, "tensor": [[4.06, 0, 0], [0, 4.06, 0], [0, 0, 2.28]]}, {"site": "Se", "mean": -2.45, "tensor": [[-2.67, 0, 0], [0, -2.67, 0], [0, 0, -2.01]]}]}, "structure": {"cell": {"a": 4.063, "c": 19.479}, "sites": [["Li", "3a", 0, 0, 0], ["Y", "3b", 0, 0, 0.5], ["Se", "6c", 0, 0, 0.2506]], "relaxed_in": "r²SCAN", "starting_structure": "a calculated one from the Materials Project"}, "ground_state": {"method": "r²SCAN", "program": "dft", "energy_above_hull_meV_per_atom": 0, "magnetic_order": "none"}, "notes_on_the_results": {"notes": ["The remaining notes are on the crystal's structure and ground state.", "Learned potentials relaxed some other structures of this formula and put them higher, and DFT didn't calculate them, so one may still be lower."]}, "run_times": {"this_property": ["HSE06 single point (4 atoms, 36 k-points): 3 s on 16 vCPUs (AMD EPYC).", "HSE06 DFPT permittivity and Born charges with their ground state (4 atoms, 36 k-points, 96-point k-mesh for the field's response in a reduced basis, 1,296-point k-mesh for the sum of the electric susceptibility, 3×3×3 k-mesh for the exact exchange in that response): 5.9 min on 32 vCPUs (AMD EPYC).", "Together these used 3.2 vCPU-hours."]}}